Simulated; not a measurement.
{"formula": "K2Ca4USi4O16", "space_group": "P-1", "property": "Bader charges", "method": {"name": "r²SCAN, with Bader's analysis of the density", "program": "our DFT code", "known_error": "In our tests on over 100 crystals, our DFT code's and VASP's mean charges of an element differed by 0.01 e in the median, and by about 0.3 e at most, in perchlorates, where our DFT code's match a calculation with all the electrons."}, "notes": ["Sites are numbered by element in the order of the structure's list, and are given only where an element's atoms differ by 0.05 e or more.", "A Bader charge is not an oxidation state: in a salt it's usually smaller, and in an alloy it also counts how the atoms share the space.", "Our own script averages the atoms' charges, and gives any maximum of the density on a bond between two like atoms of a non-metal or metalloid to those atoms.", "The values leave out spin–orbit coupling.", "The remaining notes are on the crystal's structure and ground state.", "Where empty 5f levels set the gap, that in r²SCAN can be far narrower than a hybrid functional's, and we haven't tested it against measurement.", "With spin–orbit coupling a gap in r²SCAN is usually too narrow, so it needn't be nearer the real one than the gap without."], "values": {"mean_charges_e": {"K": 0.88, "Ca": 1.64, "U": 3.06, "Si": 3.31, "O": -1.54}, "charges_of_unlike_sites_e": {"O1": -1.63, "O2": -1.51, "O3": -1.06, "O4": -1.63, "O5": -1.5, "O6": -1.63, "O7": -1.63, "O8": -1.71}, "mean_basin_volumes_Å3": {"K": 21.7, "Ca": 12.3, "U": 14.5, "Si": 2.8, "O": 17.1}}, "structure": {"cell": {"a": 6.644, "b": 6.693, "c": 9.689, "alpha": 98.32, "beta": 93.77, "gamma": 112.22}, "sites": [["K", "2i", 0.3287, 0.6811, 0.9578], ["Ca", "2i", 0.2257, 0.9676, 0.3878], ["Ca", "2i", 0.2592, 0.5148, 0.5725], ["U", "1a", 0, 0, 0], ["Si", "2i", 0.2445, 0.4787, 0.2648], ["Si", "2i", 0.3268, 0.0827, 0.7116], ["O", "2i", 0.0797, 0.5533, 0.3545], ["O", "2i", 0.1433, 0.3491, 0.1043], ["O", "2i", 0.1608, 0.9293, 0.1354], ["O", "2i", 0.1625, 0.155, 0.6202], ["O", "2i", 0.257, 0.0207, 0.8631], ["O", "2i", 0.3527, 0.3564, 0.3605], ["O", "2i", 0.3748, 0.8942, 0.6125], ["O", "2i", 0.439, 0.7046, 0.2384]], "relaxed_in": "r²SCAN", "starting_structure": "a measured one from the Crystallography Open Database"}, "ground_state": {"method": "r²SCAN", "program": "our DFT code", "energy_above_hull_meV_per_atom": 3, "magnetic_order": "none"}, "run_times": {"this_property": ["Our DFT code, r²SCAN single point with Bader charges (27 atoms, 100 k-points): 20 s on 16 vCPUs (AMD EPYC)."]}}